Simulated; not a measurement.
{"formula": "La2AgAuGe2", "space_group": "P3m1", "property": "electric field gradients and quadrupole couplings", "method": {"name": "r²SCAN", "program": "dft", "known_error": "These runs use's own PAW data, which differ from the ground state's."}, "notes": ["The gradients are for atoms at rest. Vzz is the tensor's principal value of largest size. A coupling is the size of eQVzz/h, for the isotope's tabulated quadrupole moment Q (Stone, IAEA, INDC(NDS)-0833, 2021). A site's number counts its element's sites in the structure's order.", "Spin–orbit coupling is left out, which can move the gradients at and beside Au. In our tests it moved some heavy elements' by next to nothing, and Bi's in Bi₂Se₃ by over half."], "structure": {"cell": {"a": 4.524, "c": 8.123}, "sites": [["La", "1a", 0, 0, 0], ["La", "1a", 0, 0, 0.4976], ["Ag", "1b", "1/3", "2/3", 0.7378], ["Au", "1c", "2/3", "1/3", 0.238], ["Ge", "1b", "1/3", "2/3", 0.2759], ["Ge", "1c", "2/3", "1/3", 0.7729]], "relaxed_in": "r²SCAN", "starting_structure": "a calculated one from the Open Quantum Materials Database"}, "values": {"sites": {"La1": {"Vzz_1e21_V_per_m2": -0.58, "asymmetry": 0.0, "isotope": "139La", "quadrupole_coupling_size_MHz": 2.86, "highest_NQR_line_MHz": 0.614}, "La2": {"Vzz_1e21_V_per_m2": 0.08, "asymmetry": 0.0, "isotope": "139La", "quadrupole_coupling_size_MHz": 0.386, "highest_NQR_line_MHz": 0.083}, "Ag": {"Vzz_1e21_V_per_m2": 17.7, "asymmetry": 0.0}, "Au": {"Vzz_1e21_V_per_m2": 42.2, "asymmetry": 0.0, "Vzz_axis": "along c", "isotope": "197Au", "quadrupole_coupling_size_MHz": 558, "highest_NQR_line_MHz": 279}, "Ge1": {"Vzz_1e21_V_per_m2": -4.87, "asymmetry": 0.0, "isotope": "73Ge", "quadrupole_coupling_size_MHz": 23.1, "highest_NQR_line_MHz": 3.85}, "Ge2": {"Vzz_1e21_V_per_m2": -1.23, "asymmetry": 0.0, "isotope": "73Ge", "quadrupole_coupling_size_MHz": 5.84, "highest_NQR_line_MHz": 0.973}}}, "ground_state": {"method": "r²SCAN", "program": "dft", "energy_above_hull_meV_per_atom": 2, "magnetic_order": "none"}, "notes_on_the_results": {"notes": ["By Löwdin's projections in the DFT code, Au's d orbitals hold 9.56 electrons, and dxy + dx²−y² − (dxz + dyz)/2 − dz² is −0.07, with z along the axis of Vzz. These counts move charge from anions to cations, so they compare only between sites with like neighbours, and to about 0.03 electron. A positive imbalance makes Vzz more positive, but uneven p orbitals, which aren't counted, often outweigh it.", "The gradient at Au is less sure than the known error says. Those of linear gold(I) were 11 to 38% too small, and those of square-planar gold(III) up to 1.9 mm/s off, most of all where the measured one is near zero.", "At La1, La2, Ag, Ge1 and Ge2, a coarser mesh of k-points may change the gradient by up to a quarter, or by 0.04 × 10²¹ V/m² where it is small."]}, "run_times": {"this_property": ["r²SCAN single point with electric field gradients (6 atoms, 3,240 k-points): 55 s on 4 vCPUs (Intel Xeon).", "r²SCAN single point with electric field gradients on a coarser k-mesh as a check (6 atoms, 1,536 k-points): 70 s on 4 vCPUs (Intel Xeon).", "r²SCAN single point (6 atoms, 726 k-points): 29 s on 4 vCPUs (AMD EPYC).", "Together these used 10 vCPU-minutes."]}}